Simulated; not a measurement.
{"formula": "RbKBi2S4", "space_group": "C2", "property": "spin–orbit splittings at the band edges", "method": {"name": "r²SCAN with spin–orbit coupling", "program": "dft", "known_error": "In our tests on 11 semiconductors with no atom heavier than tellurium, r²SCAN's split-off energies were typically 5% under the measured ones (in Carrier and Wei, arXiv:cond-mat/0403409), while its gaps are usually too narrow, and its spin splittings have had only one test against measurement (Sakano et al., arXiv:1205.3005)."}, "notes": ["The bands, and so the gap, were made self-consistent with spin–orbit coupling, with no atom moved.", "Coordinates of k are in the reciprocal axes of the conventional cell.", "The remaining notes are on the crystal's structure and ground state.", "Without spin–orbit coupling, the gap in r²SCAN+rVV10 of a compound of Pb, Bi or Po can be far wider than the real one, as it is in PbTe and Bi₂Te₃.", "With spin–orbit coupling a gap in r²SCAN+rVV10 is usually too narrow, so it needn't be nearer the real one than the gap without."], "structure": {"cell": {"a": 8.884, "b": 9.09, "c": 7.149, "beta": 121.88}, "sites": [["Rb", "2a", 0, 0, 0], ["K", "2b", 0, 0.7385, 0.5], ["Bi", "2a", 0, 0.459, 0], ["Bi", "2b", 0, 0.2819, 0.5], ["S", "4c", 0.2073, 0.4609, 0.4675], ["S", "4c", 0.2078, 0.2794, 0.9703]], "relaxed_in": "r²SCAN+rVV10", "starting_structure": "a calculated one from the Open Quantum Materials Database"}, "values": {"r²SCAN_gap_without_the_coupling_eV": 1.85, "r²SCAN_gap_with_the_coupling_eV": 1.49, "valence_top_at": "near k = (0, 1, 0.02)", "conduction_bottom_at": "near k = (0, 1, 0.08)", "valence_spin_splitting_meV": 1, "valence_spin_splitting_coefficient_α_eV_Å": "under 0.05", "conduction_spin_splitting_meV": 16, "conduction_spin_splitting_coefficient_α_eV_Å": 0.14}, "ground_state": {"method": "r²SCAN+rVV10", "program": "dft", "energy_above_hull_meV_per_atom": 61, "magnetic_order": "none"}, "notes_on_the_results": {"notes": ["Without the coupling, neither edge is a threefold level that lies clear of the other bands, so no split-off energy is given.", "Spins at the valence edge: the band's two branches lie 1.4 meV apart. The edge lies 0.022 Å⁻¹ from the zone-boundary point k = (0, 1, 0), where time reversal makes them meet, and under 1 meV higher than the band there. Near that point they have no splitting that is linear in k, or one with a coefficient under 0.05 eV Å. The fit gives about 0.034, which is too small to be resolved here.", "Spins at the conduction edge: the band's two branches lie 16 meV apart. The edge lies 0.086 Å⁻¹ from the zone-boundary point k = (0, 1, 0), where time reversal makes them meet, and 4.8 meV lower than the band there. Near that point they part by 2αk, with a linear coefficient α of 0.14 eV Å roughly along [1 0 −3] and next to nothing across it. The spins keep mostly to one axis, roughly along [1 0 −2]. Their component along it makes up 100% of their squared length, with each direction of k weighted by its splitting squared. But the spin–orbit field that splits the branches keeps less to one axis than the spins do, since they follow it more fully along some axes than along others. The field's share, which is the largest α² over the sum of α² along α's three principal axes, is 95%, and counts as the overall share. Rashba's pattern makes up 0% of the spins' squared length, with the same weights."]}, "run_times": {"this_property": ["r²SCAN single point, 2 runs (8 atoms): 7 s (36 k-points) and 18 s (168 k-points) on 4 vCPUs (Intel Xeon).", "r²SCAN single point with band energies, 4 runs (8 atoms, 36 k-points): from 10 s (bands at 10 k-points) to 32 s (bands at 49 k-points) on 4 vCPUs (Intel Xeon), summing to 1.7 min.", "r²SCAN+SOC single point with band energies (8 atoms, 36 k-points, with a search for the band edges over many further k-points): 41 s on 16 vCPUs (Intel Xeon).", "Together these used 19 vCPU-minutes."]}}